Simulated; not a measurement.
{"formula": "YSc2Zn9", "space_group": "R-3m", "property": "Bader charges", "method": {"name": "r²SCAN, with Bader's analysis of the density", "program": "our DFT code", "known_error": "In our tests on over 100 crystals, our DFT code's and VASP's mean charges of an element differed by 0.01 e in the median, and by about 0.3 e at most, in perchlorates, where our DFT code's match a calculation with all the electrons."}, "notes": ["Sites are numbered by element in the order of the structure's list, and are given only where an element's atoms differ by 0.05 e or more.", "A Bader charge is not an oxidation state: in a salt it's usually smaller, and in an alloy it also counts how the atoms share the space.", "Our own script averages the atoms' charges, and gives any maximum of the density on a bond between two like atoms of a non-metal or metalloid to those atoms.", "Electrons between the atoms, as in an electride, count as an atom's unless the density has a maximum there."], "values": {"mean_charges_e": {"Y": 1.62, "Sc": 1.48, "Zn": -0.51}, "charges_of_unlike_sites_e": {"Zn1": -0.6, "Zn2": -0.33, "Zn3": -0.55}, "mean_basin_volumes_Å3": {"Y": 16.5, "Sc": 12.4, "Zn": 17.5}}, "structure": {"cell": {"a": 5.245, "c": 24.995}, "sites": [["Y", "3a", 0, 0, 0], ["Sc", "6c", 0, 0, 0.1431], ["Zn", "3b", 0, 0, 0.5], ["Zn", "6c", 0, 0, 0.3348], ["Zn", "18h", 0.1632, 0.8368, 0.2486]], "relaxed_in": "r²SCAN", "starting_structure": "a calculated one from the Alexandria database"}, "ground_state": {"method": "r²SCAN", "program": "our DFT code", "energy_above_hull_meV_per_atom": 0, "magnetic_order": "none"}, "run_times": {"this_property": ["Our DFT code, r²SCAN single point with Bader charges (12 atoms, 512 k-points): 41 s on 4 vCPUs (AMD EPYC)."]}}